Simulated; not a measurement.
{"formula": "Zr4ZnAlN2", "space_group": "P-6m2", "property": "electric field gradients and quadrupole couplings", "method": {"name": "r²SCAN", "program": "dft", "known_error": "In our tests on 74 crystals, 83 quadrupole couplings of various elements lay typically 10% from the measured ones, and within 25% four times in five, though small ones can be far off."}, "notes": ["The gradients are for atoms at rest. Vzz is the tensor's principal value of largest size. A coupling is the size of eQVzz/h, for the isotope's tabulated quadrupole moment Q (Stone, IAEA, INDC(NDS)-0833, 2021). A site's number counts its element's sites in the structure's order.", "At Zr1, Zr2, Zn and N, a coarser mesh of k-points may change the gradient by up to a quarter, or by 0.04 × 10²¹ V/m² where it is small."], "values": {"sites": {"Zr1": {"Vzz_1e21_V_per_m2": 2.93, "asymmetry": 0.0, "isotope": "91Zr", "quadrupole_coupling_size_MHz": 12.4, "highest_NQR_line_MHz": 3.73}, "Zr2": {"Vzz_1e21_V_per_m2": 3.93, "asymmetry": 0.0, "isotope": "91Zr", "quadrupole_coupling_size_MHz": 16.7, "highest_NQR_line_MHz": 5.02}, "Zn": {"Vzz_1e21_V_per_m2": -11.3, "asymmetry": 0.0, "isotope": "67Zn", "quadrupole_coupling_size_MHz": 33.4, "highest_NQR_line_MHz": 10.0}, "Al": {"Vzz_1e21_V_per_m2": -5.04, "asymmetry": 0.0, "Vzz_axis": "along c", "isotope": "27Al", "quadrupole_coupling_size_MHz": 17.9, "highest_NQR_line_MHz": 5.36}, "N": {"Vzz_1e21_V_per_m2": -0.26, "asymmetry": 0.0, "isotope": "14N", "quadrupole_coupling_size_MHz": 0.129, "highest_NQR_line_MHz": 0.096}}}, "structure": {"cell": {"a": 3.265, "c": 14.139}, "sites": [["Zr", "2g", 0, 0, 0.3364], ["Zr", "2h", "1/3", "2/3", 0.1582], ["Zn", "1a", 0, 0, 0], ["Al", "1d", "1/3", "2/3", 0.5], ["N", "2i", "2/3", "1/3", 0.2452]], "relaxed_in": "r²SCAN", "starting_structure": "a calculated one from the Open Quantum Materials Database"}, "ground_state": {"method": "r²SCAN", "program": "dft", "energy_above_hull_meV_per_atom": 87, "magnetic_order": "none"}, "notes_on_the_results": {"notes": ["By Löwdin's projections, Al's p orbital along the axis of Vzz holds 1.04 electrons, and the two across it 0.65 each on average. These counts move charge from anions to cations, so they compare only between sites with like neighbours, and to about 0.03 electron. In our tests such counts followed large changes of a gradient, but not always those of about 10%."]}, "run_times": {"this_property": ["r²SCAN single point with electric field gradients (8 atoms, 3,750 k-points): 17 s on 16 vCPUs (AMD EPYC).", "r²SCAN single point with electric field gradients (8 atoms, 1,805 k-points): 30 s on 4 vCPUs (AMD EPYC).", "r²SCAN single point (8 atoms, 900 k-points): 25 s on 4 vCPUs (AMD EPYC).", "Together these used 8.2 vCPU-minutes."]}}